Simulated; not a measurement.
{"formula": "MnSnS2", "space_group": "R-3m", "property": "Bader charges", "method": {"name": "r²SCAN, with Bader's analysis of the density", "program": "our DFT code", "known_error": "In our tests on over 100 crystals, our DFT code's and VASP's mean charges of an element differed by 0.01 e in the median, and by about 0.3 e at most, in perchlorates, where our DFT code's match a calculation with all the electrons."}, "notes": ["A Bader charge is not an oxidation state: in a salt it's usually smaller, and in an alloy it also counts how the atoms share the space.", "Our own script averages the atoms' charges, and gives any maximum of the density on a bond between two like atoms of a non-metal or metalloid to those atoms.", "Electrons between the atoms, as in an electride, count as an atom's unless the density has a maximum there.", "The values leave out spin–orbit coupling.", "The remaining notes are on the crystal's structure and ground state.", "Without a U, r²SCAN can turn an insulating sulfide or selenide with moments into a metal, as r²SCAN did GaV₄S₈ in our tests, though most such metals had no gap in HSE06 either.", "r²SCAN can give a metal moments that are too large, or that the real one lacks, and can choose the wrong order."], "values": {"mean_charges_e": {"Mn": 1.34, "Sn": 0.45, "S": -0.89}, "mean_basin_volumes_Å3": {"Mn": 9.5, "Sn": 28.9, "S": 23.4}}, "structure": {"cell": {"a": 3.46, "c": 24.651}, "sites": [["Mn", "3a", 0, 0, 0], ["Sn", "3b", 0, 0, 0.5], ["S", "6c", 0, 0, 0.3877]], "relaxed_in": "r²SCAN", "starting_structure": "a calculated one from the Alexandria database"}, "ground_state": {"method": "r²SCAN", "program": "our DFT code", "energy_above_hull_meV_per_atom": 195, "magnetic_order": "ferromagnetic"}, "run_times": {"this_property": ["Our DFT code, r²SCAN single point with Bader charges (4 atoms, 3,136 k-points, spin-polarised): 31 s on 16 vCPUs (AMD EPYC)."]}}